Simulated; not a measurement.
{"formula": "C2H4F2O6Pb2S2", "space_group": "C2/c", "property": "effective masses", "method": {"name": "r²SCAN+rVV10 without spin–orbit coupling or phonons, as the bare bands' conductivity masses, averaged over each edge's carriers at 300 K", "program": "The DFT code and BoltzTraP2 26.3.1", "known_error": "Without spin–orbit coupling, masses in compounds of Tl, Pb, Bi, Po or At can be far off, and in our tests on two lead chalcogenides were about four times the measured ones or more."}, "notes": ["A carrier's mass is the harmonic mean over directions.", "The distance to the next band is the least at one k-point, among the states within 0.1 eV of the edge.", "Spin–orbit coupling on its heavy atoms can change the masses markedly.", "Values are capped at 50 mₑ. A heavier mass is only rough, and the interpolation's noise can make it far too light.", "Coordinates of k are in the reciprocal axes of the conventional cell.", "The remaining notes are on the crystal's structure and ground state.", "The gap in r²SCAN+rVV10 is typically 20 to 30% too narrow, by our tests.", "With spin–orbit coupling a gap in r²SCAN+rVV10 is usually too narrow, so it needn't be nearer the real one than the gap without."], "structure": {"cell": {"a": 21.542, "b": 4.591, "c": 8.784, "beta": 100.11}, "sites": [["Pb", "8f", 0.1942, 0.0184, 0.352], ["H", "8f", 0.025, 0.2532, 0.6153], ["H", "8f", 0.0288, 0.2532, 0.4139], ["C", "8f", 0.0269, 0.3902, 0.5146], ["O", "8f", 0.0969, 0.2431, 0.1904], ["O", "8f", 0.1024, 0.2481, 0.9156], ["O", "8f", 0.1506, 0.3573, 0.5823], ["S", "8f", 0.1, 0.424, 0.0543], ["F", "8f", 0.2478, 0.4606, 0.8751]], "relaxed_in": "r²SCAN+rVV10", "starting_structure": "a measured one from the Crystallography Open Database"}, "values": {"electron_mass_mₑ": 2.2, "electron_masses_by_direction_mₑ": {"along b": 1.4, "along c": 1.6, "normal to the bc plane": 30}, "electron_density_of_states_mass_mₑ": 6.2, "effective_density_of_conduction_states_at_300_K_per_cm3": 3.9e+20, "conduction_bottom_at": "near k = (0.35, 0.42, 0.18)", "distance_to_the_next_conduction_band_eV": 0.0, "hole_mass_mₑ": 2.9, "hole_masses_by_direction_mₑ": {"along b": 1.8, "along c": 2.1, "normal to the bc plane": "over 50"}, "hole_density_of_states_mass_mₑ": 4.2, "effective_density_of_valence_states_at_300_K_per_cm3": 2.1e+20, "valence_top_at": "zone-boundary point k = (0.5, 0.5, 0)", "distance_to_the_next_valence_band_eV": 0.03}, "ground_state": {"method": "r²SCAN+rVV10", "program": "dft", "energy_above_hull_meV_per_atom": 96, "magnetic_order": "none"}, "notes_on_the_results": {"notes": ["Holes, whose edge lies at the zone-boundary point k = (0.5, 0.5, 0): 1.84 mₑ along b, 2.15 along c and 59 normal to the bc plane, with a harmonic mean of 2.92. Their density-of-states mass, with all bands and valleys, is 4.16 mₑ. At the edge's own wavevector, the next band lies 0.06 eV lower. Among the states within 0.1 eV of the edge, that vertical distance falls to about 0.03 eV."]}, "run_times": {"this_property": ["r²SCAN+rVV10 single point with band energies, 7 runs (36 atoms, 25 k-points): from 7 s (bands at 2 k-points) to 45 s (bands at 320 k-points) on 16 vCPUs (AMD EPYC), summing to 3.7 min.", "BoltzTraP2, band interpolation and Boltzmann transport (36 atoms, 8 bands, 615 irreducible k-points): 18 s on 4 vCPUs (Intel Xeon).", "Together these used 60 vCPU-minutes."]}}